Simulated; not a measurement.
{"formula": "Fr2NiO2", "space_group": "I4/mmm", "property": "orbital make-up of the electronic states", "method": {"name": "r²SCAN+U+rVV10 (U = 2.4 eV on Ni), with Löwdin's projections of the states", "program": "our DFT code", "known_error": "In our tests on eleven compounds of Cr to Ni, VASP's U, which acts on other orbitals than our DFT code's, gave the d states 1 to 9 points more of the valence edge, in one made the lowest empty state another band's, and moved the d states' centre up by up to 0.4 eV and the anion's p down by up to 0.6 in the five where those were compared, while another choice of orbitals often changes a share by 10 to 60% of itself."}, "notes": ["Our DFT code projects the states on free atoms' orbitals, made orthogonal by Löwdin's method, and our own script averages over energy, so counts and shares are approximate.", "A shell's centre is the mean energy of the middle 80% of its filled states, over all its element's atoms, and its marks are the means around their 10% and 90% points. Its count includes its share of the bonds, so a formally empty shell has one too.", "What a shell has below the lowest energy that is counted, as in the 2s bands of N, O and F, is left out, so its count can be short.", "Energies are from the valence-band top, and states are counted down to −12 eV. A shell may have gaps between its marks, so its centre is a mean and needn't be a level. Weight in a distant band can pull a mark far out, and the centre too.", "The U lowers the filled states of the shell that it acts on and raises the empty ones, so these figures depend on its size.", "The shares of the highest filled and the lowest empty state are means over any states that are degenerate with them. Those within 0.3 eV can differ, since a flatter band nearby can outweigh that state.", "The rest of the states lies in shells that aren't named, such as most elements' outer s, or in no orbital, as between the atoms. Most metals' empty p shells aren't projected on, so their neighbours' counts and shares take in part of that weight.", "The values leave out spin–orbit coupling.", "The remaining notes are on the crystal's structure and ground state.", "Nearly all the compounds of Fr from which the hull is built are copies of like elements' compounds, so a missing competing phase is likelier than usual.", "In our tests on oxides, the gap in r²SCAN with a U missed measured ones by 0.5 eV on average, and was about as often too wide as too narrow.", "r²SCAN+U+rVV10 can choose the wrong magnetic order, or give one to a crystal that really has none."], "values": {"filled_shells": {"Ni 3d": {"electrons_per_atom": 8.2, "centre_eV": -2.36, "lower_mark_eV": -4.6, "upper_mark_eV": -0.7}, "O 2p": {"electrons_per_atom": 5.2, "centre_eV": -1.35, "lower_mark_eV": -4.2, "upper_mark_eV": -0.2}}, "shares_within_0.3_eV_of_the_valence_band_top_percent": {"O 2p": 71, "Ni 3d": 21, "the rest": 8}, "shares_within_0.3_eV_of_the_conduction_band_bottom_percent": {"Ni 3d": 65, "O 2p": 30, "the rest": 4}, "shares_of_the_highest_filled_state_percent": {"O 2p": 75, "Ni 3d": 19, "the rest": 5}, "shares_of_the_lowest_empty_state_percent": {"Ni 3d": 67, "O 2p": 26, "the rest": 7}}, "structure": {"cell": {"a": 4.432, "c": 13.763}, "sites": [["Fr", "4e", 0, 0, 0.3482], ["Ni", "2a", 0, 0, 0], ["O", "4e", 0, 0, 0.123]], "relaxed_in": "r²SCAN+U+rVV10 (U = 2.4 eV on Ni)", "starting_structure": "a guess, made by putting other elements into another crystal's structure, with its cell estimated from like compounds, by learned potentials and a fit to DFT's volumes"}, "ground_state": {"method": "r²SCAN+U+rVV10", "program": "our DFT code", "energy_above_hull_meV_per_atom": 0, "magnetic_order": "antiferromagnetic"}, "run_times": {"this_property": ["Our DFT code, r²SCAN+U+rVV10 single point with density of states (10 atoms, 108 k-points, 1,183-point k-mesh for the density of states, spin-polarised): 89 s on 16 vCPUs (Intel Xeon)."]}}